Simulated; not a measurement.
{"formula": "Sr3MnTi2O9", "space_group": "P-3m1", "property": "magnetic ordering temperature, exchange couplings and magnons", "method": {"name": "r²SCAN+U (U = 1.7 eV on Mn and 1.4 eV on Ti) fit to collinear orders' energies, with a classical Monte Carlo", "program": "The DFT code and UppASD 6.0.2", "known_error": "On oxides and fluorides with a U it was mostly too low, and came within a quarter of the measured ordering temperature for 7 of 9 in our first test but only 1 of 11 in a second, where it gave 0.1 to 2 times the measured one, and it was far too high for a ferromagnetic iodide."}, "notes": ["These values belong to the calculated collinear order, which may well not be the real one, and another order would have others.", "The couplings are from the energies of collinear orders, with the relaxed crystal held. 6 runs were made, in cells of up to 30 atoms. The k-meshes have 32 to 36 points.", "They are fitted to E = −Σ J e·e over pairs of unit vectors, so a positive J favours parallel spins. There are 3 couplings, out to 8.7 Å, which take in those of longer bonds. They have as many terms as there are energies, so nothing tests the fit.", "The model leaves out anisotropy, which can hold a collinear order against a small gain.", "The Curie–Weiss temperature is much rougher than an ordering temperature, and can have the wrong sign where couplings compete.", "A coupling's neighbours are the number of such pairs that an atom of its first site has, on average.", "With the same couplings, quantum spins S would have mean-field and Curie–Weiss temperatures (S + 1)/S times as large as these classical ones.", "With a U the couplings and magnons may still be too strong. Classical spins order too low, which can hide that in the temperature.", "The remaining notes are on the crystal's structure and ground state.", "In our tests on oxides, the gap in r²SCAN with a U missed measured ones by 0.5 eV on average, and was about as often too wide as too narrow.", "r²SCAN+U can choose the wrong magnetic order, or give one to a crystal that really has none."], "caution": "Some of these results are doubtful; see the notes after them.", "structure": {"cell": {"a": 5.473, "c": 6.705}, "sites": [["Sr", "1a", 0, 0, 0], ["Sr", "2d", "1/3", "2/3", 0.3359], ["Mn", "1b", 0, 0, 0.5], ["Ti", "2d", "1/3", "2/3", 0.8301], ["O", "3e", 0.5, 0, 0], ["O", "6i", 0.1639, 0.8361, 0.6634]], "relaxed_in": "r²SCAN+U (U = 1.7 eV on Mn and 1.4 eV on Ti)", "starting_structure": "a calculated one from the Alexandria database"}, "values": {"neel_temperature_K": null, "mean_field_temperature_K": null, "curie_weiss_temperature_K": -59, "model_keeps_the_order": false, "magnon_bandwidth_meV": null, "mean_spins_with_what_they_induce_μB": {"Mn": 3.0}, "chief_couplings": [{"pair": "Mn–Mn", "distance_Å": 5.47, "neighbours": 6, "spins": "67% opposed", "J_meV": -2.36}, {"pair": "Mn–Mn", "distance_Å": 6.7, "neighbours": 2, "spins": "parallel", "J_meV": -0.05}, {"pair": "Mn–Mn", "distance_Å": 8.66, "neighbours": 12, "spins": "67% opposed", "J_meV": -0.08}]}, "ground_state": {"method": "r²SCAN+U", "program": "dft", "energy_above_hull_meV_per_atom": 0, "magnetic_order": "antiferromagnetic"}, "notes_on_the_results": {"notes": ["All of one atom's couplings add up to: Mn +4.95 meV. In such a sum each counts as positive where it favours this order. In the model, parallel spins lie 10 meV per spin above this order, with the structure held.", "Cooled in UppASD, the model ends in a spiral or canted state, 1.3 meV per spin below this order. That gain is 33.8% of the cooled state's energy. In that state the Mn–Mn pairs at 5.47 Å that are parallel in this order have a mean cosine of −0.50, and the Mn–Mn pairs at 5.47 Å that are opposed in this order have a mean cosine of −0.50.", "In a classical Monte Carlo (UppASD) the cooled state orders at 13 K, against 29 K in mean field. Since that state isn't the collinear order that was calculated, neither of its temperatures is given as a value.", "The remaining notes are on the crystal's structure and ground state.", "A non-collinear magnetic order, of which none was calculated, is likely to be lower."]}, "run_times": {"this_property": ["r²SCAN+U single point, 4 runs (30 atoms, spin-polarised): from 13 s to 31 s (both of those: 32 k-points) on 16 vCPUs, summing to 73 s.", "r²SCAN+U single point, 2 runs (30 atoms, 36 k-points, spin-polarised): 18 to 25 s each on 4 vCPUs (AMD EPYC).", "UppASD, classical Heisenberg Monte Carlo temperature scan with the model's ground state (2 spins and 20 couplings per cell, supercells of some thousands of spins): 23 s on 16 vCPUs (AMD EPYC).", "Together these used 28 vCPU-minutes."]}}